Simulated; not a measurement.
{"formula": "Nd7AsBr12", "space_group": "R-3", "property": "electric field gradients and quadrupole couplings", "method": {"name": "r²SCAN+rVV10", "program": "our DFT code", "known_error": "In our tests on 74 crystals, 83 quadrupole couplings of various elements lay typically 10% from the measured ones, and within 25% four times in five, though small ones can be far off."}, "notes": ["The gradients are for atoms at rest. Vzz is the tensor's principal value of largest size. A coupling is the size of eQVzz/h, for the isotope's tabulated quadrupole moment Q (Stone, IAEA, INDC(NDS)-0833, 2021). A site's number counts its element's sites in the structure's order.", "In our tests on five metals of lanthanides with 4f in the core, each relaxed in both codes, our DFT code's and VASP's gradients at atoms other than the lanthanide and Pt differed by up to a quarter, and small ones and their asymmetries by more.", "Any hyperfine field from the 4f moments of Nd is left out.", "The remaining notes are on the crystal's structure and ground state.", "Nd is calculated as trivalent, with its 4f electrons held in the core, so their moment and levels are left out. Its PAW file is pslibrary's, regenerated with an added f projector that was set by agreement with VASP.", "Nd is really divalent in salts such as its diiodide, but is held trivalent here. This crystal's salt-forming anions can't take three electrons from each Nd, so it may really hold Nd²⁺, with another gap, volume and energy, or lie above a mixture that does."], "caution": "Some of these results are doubtful; see the notes after them.", "structure": {"cell": {"a": 14.993, "c": 10.007}, "sites": [["Nd", "3a", 0, 0, 0], ["Nd", "18f", 0.0493, 0.1709, 0.3417], ["As", "3b", 0, 0, 0.5], ["Br", "18f", 0.0221, 0.5902, 0.1684], ["Br", "18f", 0.0529, 0.1861, 0.8423]], "relaxed_in": "r²SCAN+rVV10", "starting_structure": "a calculated one from the Alexandria database"}, "values": {"sites": {"Nd1": {"Vzz_1e21_V_per_m2": null}, "Nd2": {"Vzz_1e21_V_per_m2": null}, "As": {"Vzz_1e21_V_per_m2": 1.02, "asymmetry": 0.0, "isotope": "75As", "quadrupole_coupling_size_MHz": 7.68, "highest_NQR_line_MHz": 3.84}, "Br1": {"Vzz_1e21_V_per_m2": -10.1, "asymmetry": 0.77, "Vzz_axis": "at 89° to its shortest bond (to Nd)", "isotope": "79Br", "quadrupole_coupling_size_MHz": 75.6, "highest_NQR_line_MHz": 41.4}, "Br2": {"Vzz_1e21_V_per_m2": 2.42, "asymmetry": 0.44, "Vzz_axis": "at 14° to its shortest bond (to Nd)", "isotope": "79Br", "quadrupole_coupling_size_MHz": 18.0, "highest_NQR_line_MHz": 9.3}}}, "ground_state": {"method": "r²SCAN+rVV10", "program": "our DFT code", "energy_above_hull_meV_per_atom": 16, "magnetic_order_without_4f_moments": "none"}, "notes_on_the_results": {"notes": ["In 10²¹ V/m², Vzz comes out as +1.82 (asymmetry 0.00) at Nd1 and −7.92 (asymmetry 0.21) at Nd2. That isn't given as a value, since the 4f electrons are frozen as a round shell, which leaves out their own gradient.", "By Löwdin's projections, Br1's p orbital along the axis of Vzz holds 1.88 electrons, and the two across it 1.76 each on average; Br2's p orbital along the axis of Vzz holds 1.77 electrons, and the two across it 1.79 each on average. These counts move charge from anions to cations, so they compare only between sites with like neighbours, and to about 0.03 electron. In our tests an imbalance of under 0.2 electron followed the gradient poorly.", "At As, a coarser mesh of k-points may change the gradient by up to a quarter, or by 0.04 × 10²¹ V/m² where it is small."]}, "run_times": {"this_property": ["Our DFT code, r²SCAN+rVV10 single point with electric field gradients, 2 runs (20 atoms): 44 s (162 k-points) and 48 s (7×7×7 k-mesh) on 16 vCPUs (Intel Xeon).", "Our DFT code, r²SCAN+rVV10 single point (20 atoms, 162 k-points): 48 s on 16 vCPUs (Intel Xeon).", "Together these used 37 vCPU-minutes."]}}